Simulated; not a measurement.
{"formula": "Na3Mn2Se4", "space_group": "C2/c", "property": "electric field gradients and quadrupole couplings", "method": {"name": "r²SCAN+rVV10", "program": "dft", "known_error": "In our tests on 74 crystals, none a known magnet or with a U, 83 quadrupole couplings lay typically 10% from the measured ones, but small ones can be far off, and in four salts with nearly degenerate d orbitals Fe's Mössbauer splittings were mostly 1.6 to 3 times too large."}, "notes": ["The gradients are for atoms at rest. Vzz is the tensor's principal value of largest size. A coupling is the size of eQVzz/h, for the isotope's tabulated quadrupole moment Q (Stone, IAEA, INDC(NDS)-0833, 2021). A site's number counts its element's sites in the structure's order.", "The remaining notes are on the crystal's structure and ground state.", "Without a U, the gap in r²SCAN+rVV10 of a compound with moments on an open d shell can be several times too narrow.", "r²SCAN+rVV10 can choose the wrong magnetic order, or give one to a crystal that really has none."], "caution": "Some of these results are doubtful; see the notes after them.", "values": {"sites": {"Na1": {"Vzz_1e21_V_per_m2": -0.39, "asymmetry": 0.21, "isotope": "23Na", "quadrupole_coupling_size_MHz": 0.987, "highest_NQR_line_MHz": 0.497}, "Na2": {"Vzz_1e21_V_per_m2": 0.3, "asymmetry": 0.58, "Vzz_axis": "towards a neighbouring Se", "isotope": "23Na", "quadrupole_coupling_size_MHz": 0.766, "highest_NQR_line_MHz": 0.404}, "Mn": {"Vzz_1e21_V_per_m2": 3.66, "asymmetry": 0.29, "isotope": "55Mn", "quadrupole_coupling_size_MHz": 29.2, "highest_NQR_line_MHz": 8.61}, "Se1": {"Vzz_1e21_V_per_m2": -5.79, "asymmetry": 0.91}, "Se2": {"Vzz_1e21_V_per_m2": 22.9, "asymmetry": 0.06}}}, "structure": {"cell": {"a": 13.105, "b": 10.182, "c": 6.345, "beta": 92.75}, "sites": [["Na", "4e", 0, 0.104, 0.25], ["Na", "8f", 0.1171, 0.3714, 0.975], ["Mn", "8f", 0.206, 0.1284, 0.5815], ["Se", "8f", 0.1121, 0.332, 0.486], ["Se", "8f", 0.155, 0.0874, 0.9405]], "relaxed_in": "r²SCAN+rVV10", "starting_structure": "a calculated one from the Alexandria database"}, "ground_state": {"method": "r²SCAN+rVV10", "program": "dft", "energy_above_hull_meV_per_atom": 20, "magnetic_order": "antiferromagnetic"}, "notes_on_the_results": {"notes": ["The gradients are those of the magnetic state, whose order, uneven filling of the orbitals or slight distortion can give a site a gradient or an asymmetry that the structure's symmetry forbids. Where it makes a site's atoms differ, the largest is given. Vzz runs from −0.39 to −0.27 at Na1, from +3.34 to +3.66 at Mn, from −5.79 to +4.90 at Se1 and from +12.2 to +22.9 at Se2. An NQR line leaves out the hyperfine field of that order, which would split it.", "Where the asymmetry is near 1, Vzz's sign and axis say little.", "The remaining notes are on the crystal's structure and ground state.", "In its magnetic order, a distortion shifts atoms by up to 0.02 Å, which is averaged out in the structure that is given."]}, "run_times": {"this_property": ["r²SCAN+rVV10 single point with electric field gradients (36 atoms, 108 k-points, spin-polarised): 3.6 min on 16 vCPUs (AMD EPYC)."]}}